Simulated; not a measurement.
{"material": "A free film of non-polar orthorhombic (Pbcn) HfO2 with (101) faces, 8 layers of cations thick, at its crystal's own lattice, with 2 × (H2O taken up) on each face of the cell", "series": ["A free film of non-polar orthorhombic (Pbcn) HfO2 with (101) faces, 8 layers of cations thick, at its crystal's own lattice, with both faces ended alike. What changes is the ending.", "A free film of HfO2 with faces that come from the fluorite cube's {110}, 8 layers of cations thick, at its crystal's own lattice, with 2 × (H2O taken up) on each face of the cell. What changes is the phase and its face.", "A free film of a compound in the phase non-polar orthorhombic (Pbcn) with (101) faces, 8 layers of cations thick, at its crystal's own lattice, with 2 × (H2O taken up) on each face of the cell. What changes is the compound.", "A free film of non-polar orthorhombic (Pbcn) HfO2 with (101) faces, 8 layers of cations thick, at its crystal's own lattice, with n × (H2O taken up) on each face of the cell. What changes is the number n."], "method": "Plane-wave PAW DFT in VASP 6.6.1, with static nuclei and a 600 eV cutoff, on a neutral periodic film of Hf16O36H8 with 14 Å of vacuum and a dipole correction. It was cut from the crystal's r²SCAN+rVV10 structure (indexed on a cell of 4.899, 5.708 and 5.204 Å at 90.0°, 90.0° and 90.0°), with a face of 5.708 × 7.148 Å at 90.0°. Energies are on a 2×1 k-mesh that is shifted off Γ. Levels are on a 2×2 one with Γ, which can miss a band's edge, and so are HSE06's energies, as differences from r²SCAN+rVV10's. One-shot HSE06 is HSE06's energy and levels on r²SCAN+rVV10's orbitals, without self-consistency. There is no vibrational energy, substrate or electrode. The learned potential PET-MAD, with an electrostatic term of ours, relaxed 1357 arrangements of a face on 2 cuts of the crystal, with the inside held, and then 80 whole films. It also relaxed 2 starts made from the forms that like films take at another thickness or strain, in a smaller cell or in a like compound. With steps from PET-MAD, r²SCAN+rVV10 relaxed 3 structures, and this is the lowest that keeps the phase. The others ended +0.08 and +0.08 eV from it. No larger cell was searched, and no other phase unless this film or a like one fell into it. Every atom was free, with no symmetry. The other functionals' values are single points on that structure and on its crystal's. By our own marks, a film keeps its phase if at most a twentieth of its middle layers' bonds break, as few are new, and as vectors they lie within 0.35 Å of the crystal's on average. A bond that moves by over 1.2 Å counts as broken.", "known_errors": ["r²SCAN+rVV10's adsorption energies of water, with no vibrations, against 10 heats measured on oxides' powders: 39% off on average (our mark is 25%), and 10 are too large in size; the changes between them are 59% off (mark 50%), and 26 of 33 go the right way. This missed our marks.", "r²SCAN+rVV10's adsorption energies of water and ammonia, with no vibrations, against 6 from thermal desorption off single faces of TiO2 and MgO: 24% off on average (our mark is 25%), and 5 are too large in size; the changes between them are 40% off (mark 50%), and 6 of 6 go the right way. This met our marks.", "r²SCAN+rVV10's surface energies with water, against 7 measured on powders: 62% off on average (our mark is 25%), and 0 are too large in size; the changes between them are 92% off (mark 50%), and 13 of 17 go the right way. This missed our marks.", "The crystals' ionisation energies in HSE06, one-shot or self-consistent, against 9 from photoemission on oxides and GaN: 7% off on average (our mark is 10%), and 3 are too large in size; the changes between them are 71% off (mark 50%), and 24 of 27 go the right way. This missed our marks.", "A search with twice the effort, from another seed, found a lower form, by over 0.02 J/m², in 3 of 34 films with an ending or moved ions that keep their phase. The largest gain was 0.09 J/m², or 8% of their mean surface energy.", "The records give the forms so found, but a film with no such start may have missed as much.", "With hydrogen on the faces, the levels depend on which of several nearly tied arrangements is lowest. In 33 of our first 94 watered films with several forms, those within 0.1 eV of each other differed by over 0.5 eV in the vacuum's step, and by up to 1.9 eV, or 30% of an ionisation energy.", "In PBEsol, Quantum ESPRESSO's energies for each area differ from VASP's by 1.1% on average, in 82 of our bare films.", "On average over the 348 of our bare HfO2 films that had both, one-shot HSE06 differs from self-consistent HSE06 by 0.3% in the energy for each area, +0.05 eV (+0.6%) in the ionisation energy and +0.13 eV (+2.5%) in the gap.", "Another code, our DFT code, with its own PAW files, puts the polar, antipolar and tetragonal crystals' r²SCAN+rVV10 energies over the monoclinic's within 2.1 meV per cation of VASP's, and within 3.5%."], "doubts": ["Some of these results are doubtful; see the notes after them."], "thickness_at_the_crystal's_density_nm": 1.43, "r²SCAN+rVV10_phase": "Of the 66 bonds that its middle has as cut, it has broken 0, and it has made 0 new. As vectors they lie 0.09 Å from the crystal's. The coordination there is 5.8. So it keeps its phase.", "energies": {"about": "The film's energy over that of its crystal and the gases, for the area of its two faces, so it's their mean. The cell takes up 4 H2O, as free molecules at 0 K.", "surface_energy_J_per_m2": {"r²SCAN+rVV10": 0.447, "r²SCAN": 0.334, "PBEsol": 0.287, "LDA": 0.218, "one-shot HSE06": 0.344, "spread_as_percent_of_the_main_value": 51}, "the_compound's_usual_phase": "monoclinic (P2₁/c)", "the_film's_energy_over_that_phase's_crystal_and_the_gases_meV_per_cation": {"r²SCAN+rVV10": 262.6, "r²SCAN": 199.0, "PBEsol": 224.5, "LDA": 254.3, "one-shot HSE06": 175.0}, "its_own_crystal's_part_of_that_meV_per_cation": {"r²SCAN+rVV10": 120.4, "r²SCAN": 92.7, "PBEsol": 133.1, "LDA": 184.9, "one-shot HSE06": 65.4}, "coverage": "4.90 × (H2O taken up) per nm²", "energy_of_the_change_from_the_bare_film_eV": {"for": "each (H2O taken up)", "r²SCAN+rVV10": -1.892, "r²SCAN": -1.775, "PBEsol": -1.633, "LDA": -1.978, "one-shot HSE06": -1.649, "methods_agree_on_the_sign": "yes"}}, "r²SCAN+rVV10_stress": {"about": "The film's stress beyond its crystal's, as the mean of its two faces. It's positive where a face would shrink, and x is along the cell's first axis.", "surface_stress_N_per_m": {"xx": 2.45, "yy": 1.02, "xy": -1.14}}, "levels_eV": {"the_top's_vacuum_over_the_bottom's": {"r²SCAN+rVV10": 0.0, "r²SCAN": 0.0, "PBEsol": 0.0, "LDA": 0.0}, "about_the_edges": "Against the vacuum beside each face. The film's own edges are its last filled and first empty levels, wherever in the film they lie. The crystal's edges are those of the bulk, placed by the mean potential at the middle layers' cations, so they leave out surface states and confinement.", "the_film's_own_edges": {"r²SCAN+rVV10": {"top": {"ionisation_energy": 6.95, "electron_affinity": 1.64}, "bottom": {"ionisation_energy": 6.95, "electron_affinity": 1.64}, "gap": 5.31}, "one-shot HSE06": {"top": {"ionisation_energy": 7.73, "electron_affinity": 1.17}, "bottom": {"ionisation_energy": 7.73, "electron_affinity": 1.17}, "gap": 6.56}}, "the_crystal's_edges": {"r²SCAN+rVV10": {"top": {"ionisation_energy": 7.11, "electron_affinity": 1.73}, "bottom": {"ionisation_energy": 7.11, "electron_affinity": 1.73}, "gap": 5.38}, "one-shot HSE06": {"top": {"ionisation_energy": 7.85, "electron_affinity": 1.26}, "bottom": {"ionisation_energy": 7.85, "electron_affinity": 1.25}, "gap": 6.59}}, "change_in_the_crystal's_ionisation_energy_from_the_bare_film_as_the_faces'_mean": {"r²SCAN+rVV10": -0.1, "one-shot HSE06": -0.1, "methods_agree_on_the_sign": "yes"}}, "r²SCAN+rVV10_structure": {"about": "Coordinations are Hoppe's effective ones, with their weighted bond lengths. An anion's charge is Bader's, with its hydrogens'. A face's anions are those down to 1.2 Å under its outer layer of cations.", "space_group_within_0.05_A": "P-1", "its_cut_leaves_two_like_faces": true, "the_crystal": {"coordination": 5.9, "bond_A": 2.081, "bader_charge_e": 2.67, "anions": ["8 O on 3 cations at 2.09 Å, -1.33 e"]}, "layers_of_cations_from_the_top": {"coordination": [5.3, 5.9, 5.9, 5.8, 5.8, 5.9, 5.9, 5.3], "bond_A": [2.062, 2.096, 2.081, 2.082, 2.082, 2.081, 2.096, 2.062], "bader_charge_e": [2.64, 2.69, 2.67, 2.67, 2.67, 2.67, 2.69, 2.64]}, "spacings_between_them_A": [1.665, 1.86, 1.753, 1.792, 1.753, 1.86, 1.665], "their_changes_from_the_crystal's_percent": [-6.7, 4.3, -1.7, 0.5, -1.7, 4.3, -6.6], "each_face's_anions_and_any_foreign_ones_inside": {"top": ["2 O on 3 cations at 2.16 Å, -1.32 e", "2 OH on 1 cation at 1.98 Å, -0.66 e", "1 OH on 2 cations at 2.18 Å, -0.70 e", "1 OH on 3 cations at 2.29 Å, -0.69 e"], "bottom": ["1 O on 2 cations at 2.03 Å, -1.31 e", "1 O on 3 cations at 2.10 Å, -1.33 e", "2 OH on 1 cation at 1.98 Å, -0.66 e", "1 OH on 2 cations at 2.18 Å, -0.70 e", "1 OH on 3 cations at 2.29 Å, -0.69 e"]}, "cell_A": [[5.708, 0.0, 0.0], [0.0, 7.148, 0.0], [0.0, 0.0, 31.9]], "fractional_positions": {"H": "0.6991 0.5730 0.7801; 0.7309 0.9372 0.7598; 0.4298 0.3357 0.7292; 0.3723 0.8030 0.7161; 0.6330 0.5573 0.2839; 0.5757 0.0242 0.2708; 0.2753 0.4228 0.2402; 0.3057 0.7868 0.2200", "O": "0.7035 0.6529 0.7560; 0.7212 0.0617 0.7479; 0.5108 0.3545 0.7031; 0.9878 0.3871 0.6969; 0.4208 0.7650 0.6884; 0.9270 0.8410 0.6849; 0.1266 0.1159 0.6509; 0.6054 0.1283 0.6438; 0.6218 0.5313 0.6354; 0.1174 0.5667 0.6264; 0.9043 0.8598 0.5953; 0.4054 0.8732 0.5881; 0.3885 0.2765 0.5810; 0.8920 0.3004 0.5722; 0.1034 0.5908 0.5383; 0.6051 0.6147 0.5341; 0.6012 0.0138 0.5205; 0.1017 0.0337 0.5174; 0.9034 0.3262 0.4826; 0.4039 0.3462 0.4794; 0.4002 0.7453 0.4658; 0.9019 0.7691 0.4617; 0.1132 0.0595 0.4277; 0.6167 0.0835 0.4190; 0.5999 0.4867 0.4119; 0.1009 0.5002 0.4047; 0.8878 0.7933 0.3735; 0.3833 0.8287 0.3646; 0.3999 0.2317 0.3561; 0.8787 0.2440 0.3490; 0.0783 0.5190 0.3150; 0.5846 0.5950 0.3116; 0.0176 0.9729 0.3030; 0.4946 0.0054 0.2969; 0.2849 0.2983 0.2521; 0.3024 0.7067 0.2440", "Hf": "0.7558 0.6008 0.6955; 0.8302 0.1317 0.6915; 0.3245 0.3481 0.6438; 0.1965 0.8423 0.6388; 0.8227 0.5805 0.5839; 0.6806 0.0768 0.5821; 0.1832 0.3107 0.5294; 0.3176 0.8121 0.5268; 0.6876 0.5478 0.4732; 0.8219 0.0491 0.4706; 0.3246 0.2832 0.4178; 0.1825 0.7795 0.4161; 0.8088 0.5176 0.3612; 0.6807 0.0119 0.3562; 0.1753 0.2283 0.3084; 0.2495 0.7592 0.3045"}}, "notes_on_the_results": {"doubts": ["The bare film that its change counts from is only metastable, 0.13 J/m² over one that has left the phase, in r²SCAN+rVV10."]}, "run_times": ["a crystal's r²SCAN+rVV10 relaxation in VASP, with steps from PET-MAD, 2 runs (12 atoms): 415 to 473 s each on 16 vCPUs (AMD EPYC).", "a search of the faces with the learned potential PET-MAD, 8 runs (48 to 60 atoms): 111 to 693 s each on 16 vCPUs (AMD EPYC, Intel Xeon).", "a film's r²SCAN+rVV10 relaxation in VASP, with steps from PET-MAD, 6 runs (48 to 60 atoms): 471 to 1,283 s each on 16 vCPUs (AMD EPYC, Intel Xeon).", "relaxations with the learned potential PET-MAD, 5 runs (48 to 60 atoms): 32 to 90 s each on 8 vCPUs (AMD EPYC, Intel Xeon).", "a film's single points in VASP, in r²SCAN+rVV10, r²SCAN, PBEsol and the LDA, with Bader's charges by critic2, 2 runs (48 to 60 atoms): 636 to 1,322 s each on 16 vCPUs (AMD EPYC).", "a film's one-shot HSE06 single point in VASP, after one in r²SCAN+rVV10, 2 runs (48 to 60 atoms): 971 to 1,274 s each on 16 vCPUs (AMD EPYC, Intel Xeon).", "a crystal's single points in VASP, in r²SCAN+rVV10, r²SCAN, PBEsol and the LDA, with Bader's charges by critic2 (12 atoms): 142 s on 8 vCPUs (Intel Xeon).", "a crystal's one-shot HSE06 single point in VASP, after one in r²SCAN+rVV10, 3 runs (12 atoms): 134 to 192 s each on 8 vCPUs (AMD EPYC, Intel Xeon).", "a crystal's single points in VASP, in r²SCAN+rVV10, r²SCAN, PBEsol and the LDA, with Bader's charges by critic2, 2 runs (12 atoms): 176 to 228 s each on 16 vCPUs (AMD EPYC).", "a film's HSE06 single point in VASP, after one in r²SCAN+rVV10 (48 atoms): 5,325 s on 32 vCPUs (Intel Xeon).", "a crystal's HSE06 single point in VASP, after one in r²SCAN+rVV10 (12 atoms): 733 s on 32 vCPUs (Intel Xeon).", "a molecule's r²SCAN+rVV10 relaxation in VASP, and its single points in the other functionals (3 atoms): 457 s on 16 vCPUs (AMD EPYC)."]}